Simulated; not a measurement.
{"formula": "Ti2GaN", "space_group": "P6_3/mmc", "property": "vacancy", "of": {"defect": "N vacancy", "charge": 0}, "method": {"name": "r²SCAN supercell, relaxed in a fixed cell", "program": "dft", "known_error": "In 25 pure metals the vacancy's energy was 0.3 eV from the measured one on average and up to 1.1 eV off; no alloy or metallic compound was checked, and of magnetic compounds only two oxides, whose O vacancies were 0.3 and 0.9 eV too high."}, "notes": ["It is in a supercell of 96 atoms that repeats every 10.4 Å.", "In the compound the chemical potential of N is at most its element's, and wherever it is lower, the vacancy costs less by as much."], "caution": "Some of these results are doubtful; see the notes after them.", "values": {"formation_energy_with_its_atom_put_in_its_element_eV": 5.06, "the_same_with_no_atom_moved_eV": 5.11, "element_as": "N₂ molecules", "change_of_net_moment_muB": null}, "structure": {"cell": {"a": 2.997, "c": 13.263}, "sites": [["Ti", "4f", "1/3", "2/3", 0.5869], ["Ga", "2c", "1/3", "2/3", 0.25], ["N", "2a", 0, 0, 0]], "relaxed_in": "r²SCAN", "starting_structure": "a calculated one from the Materials Project"}, "ground_state": {"method": "r²SCAN", "program": "dft", "energy_above_hull_meV_per_atom": 0, "magnetic_order": "none"}, "notes_on_the_results": {"notes": ["Relaxing moves the nearest atoms: 6 Ti by 0.03 Å outwards on average.", "A learned potential (PET-OMat) gave DFT its first guess, and found no other low minimum by pushing the atoms around this vacancy.", "It came out with a moment of 1.6 μB, which isn't settled, since r²SCAN gives false moments to some non-magnetic metals."]}, "run_times": {"this_property": ["The learned potential PET-OMat, relaxations of a supercell with a vacancy (95 atoms, 1 defect position): 31 s on 16 vCPUs (Intel Xeon).", "r²SCAN relaxation in a fixed cell, 3 runs (18 k-points): from 2.0 min (96 atoms, 4 steps) to 17 min (95 atoms, spin-polarised, 3 steps) on 16 vCPUs, summing to 21 min.", "r²SCAN single point, 3 runs (95 atoms, 18 k-points, spin-polarised): 2.6 to 3.9 min each on 16 vCPUs (AMD EPYC), summing to 9.7 min.", "r²SCAN single point, 2 runs (8 atoms): 5 s (216 k-points) and 20 s (2,160 k-points) on 4 vCPUs.", "r²SCAN single point (95 atoms, 180 k-points, spin-polarised): 15 min on 32 vCPUs (Intel Xeon).", "Together these used 16 vCPU-hours.", "Its runs, timed or not, include those on the perfect crystal, but not any shared ones behind its element's energy."]}}